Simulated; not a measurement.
{"formula": "V2O5", "space_group": "C2/m", "property": "Seebeck coefficient against doping and temperature", "of": {"carriers": "electrons"}, "method": {"name": "Boltzmann equation at a constant relaxation time, on HSE06's bands with spin–orbit coupling, as our own script fitted them to its levels and r²SCAN's", "program": "The DFT code and BoltzTraP2 26.3.1"}, "notes": ["BoltzTraP2 interpolated the bands from 392 k-points that symmetry leaves distinct, and misses further points near the edges by about 1 meV.", "Each mass is that of one parabolic band with as many electrons and the same conductivity or Seebeck coefficient.", "The values without an axis are for grains of all orientations side by side. In so low a symmetry the axes are the conductivity's principal ones, which are found anew at each doping and temperature.", "While one sign of carrier conducts, the coefficient depends on how the relaxation time changes with energy, and not on its length. The second set of values has scattering in proportion to the density of states, which in doped crystals missed measurements by more, nearly always falling short, and sometimes had the wrong sign.", "Doping only moves the Fermi level in the static crystal's bands, which is crude at 10²¹ per cm³. Phonon drag and polarons are left out, and whether the crystal can be so doped or so heated isn't calculated.", "The remaining notes are on the crystal's structure and ground state.", "The gap in r²SCAN+rVV10 is typically 20 to 30% too narrow, by our tests."], "caution": "Some of these results are doubtful; see the notes after them.", "values": {"net_doping_per_cm3": [1e+18, 1e+19, 1e+20, 1e+21], "seebeck_coefficient_microvolt_per_K": {"300 K": [-639, -441, -249, -93], "600 K": [-731, -533, -336, -151], "900 K": [-775, -577, -379, -185]}, "seebeck_coefficient_with_scattering_by_density_of_states_microvolt_per_K": {"300 K": [-574, -376, -187, -40], "600 K": [-667, -469, -273, -95], "900 K": [-720, -522, -324, -136]}, "seebeck_coefficient_by_axis_microvolt_per_K": {"best conducting": {"300 K": [-643, -445, -253, -100], "600 K": [-739, -541, -344, -160], "900 K": [-781, -583, -385, -191]}, "second": {"300 K": [-621, -424, -230, -65], "600 K": [-701, -502, -306, -123], "900 K": [-760, -562, -365, -183]}, "third": {"300 K": [-642, -444, -251, -88], "600 K": [-720, -521, -324, -127], "900 K": [-748, -550, -351, -145]}}, "conductivity_over_relaxation_time_1e18_per_ohm_m_s": {"300 K": [0.011, 0.11, 1.1, 8.9], "600 K": [0.0085, 0.085, 0.84, 7.3], "900 K": [0.0067, 0.066, 0.66, 5.9]}, "conductivity_over_relaxation_time_by_axis_1e18_per_ohm_m_s": {"best conducting": {"300 K": [0.023, 0.22, 2.2, 19], "600 K": [0.019, 0.19, 1.8, 17], "900 K": [0.015, 0.15, 1.5, 14]}, "second": {"300 K": [0.0064, 0.063, 0.61, 4.1], "600 K": [0.0041, 0.041, 0.4, 3.0], "900 K": [0.0028, 0.028, 0.28, 2.3]}, "third": {"300 K": [0.0038, 0.038, 0.37, 3.2], "600 K": [0.0029, 0.029, 0.28, 2.4], "900 K": [0.0021, 0.021, 0.2, 1.7]}}, "fermi_level_above_the_conduction_band_bottom_eV": {"300 K": [-0.13, -0.07, 0.0, 0.1], "600 K": [-0.32, -0.2, -0.08, 0.07], "900 K": [-0.54, -0.36, -0.18, 0.02]}, "conductivity_mass_in_electron_masses": {"300 K": [2.6, 2.6, 2.6, 3.2], "600 K": [3.3, 3.3, 3.4, 3.8], "900 K": [4.2, 4.2, 4.3, 4.8]}, "seebeck_mass_in_electron_masses": {"300 K": [3.1, 3.1, 3.1, 3.3], "600 K": [3.1, 3.1, 3.1, 3.1], "900 K": [2.9, 2.9, 2.9, 2.8]}, "highest_power_factor_over_relaxation_time_1e10_W_per_m_K2_s": {"300 K": 8.6, "600 K": 17, "900 K": 20}, "doping_at_that_power_factor_per_cm3": {"300 K": 4e+20, "600 K": 8e+20, "900 K": 1e+21}, "seebeck_coefficient_at_that_power_factor_microvolt_per_K": {"300 K": -140, "600 K": -171, "900 K": -185}, "gap_of_these_bands_eV": 3.14}, "structure": {"cell": {"a": 11.509, "b": 3.539, "c": 4.241, "beta": 90.38}, "sites": [["V", "4i", 0.1483, 0, 0.1091], ["O", "2a", 0, 0, 0], ["O", "4i", 0.1467, 0, 0.4811], ["O", "4i", 0.3186, 0, 0.9988]], "relaxed_in": "r²SCAN+rVV10", "starting_structure": "a calculated one from the Materials Project"}, "ground_state": {"method": "r²SCAN+rVV10", "program": "dft", "energy_above_hull_meV_per_atom": 15, "magnetic_order": "none"}, "notes_on_the_results": {"notes": ["The bands are r²SCAN's, corrected by a fit to HSE06's own levels at 73 k-points. Near the edges the fit misses a point that is left out of it by about 3 meV, on average.", "The bands have a gap of 3.14 eV, against a gap of 1.91 eV in r²SCAN with spin–orbit coupling.", "Within 0.3 eV of their bottom, the conduction bands have minima at the zone-boundary point k = (1, 0, 0) (one valley). Here k is in the reciprocal axes of the conventional cell. Valleys with a barrier of under 15 meV between them count as one.", "The highest power factor is sought among the dopings of 10¹⁷ to 10²¹ per cm³ that give the coefficient the carriers' own sign, and leave the Fermi level within 0.5 eV of the gap. At 900 K it is still rising at one of those limits.", "The remaining notes are on the crystal's structure and ground state.", "The crystal's relaxation began in space group P-1 with 14 atoms in the primitive cell, and ended within 0.03 Å of the higher symmetry of space group C2/m.", "The crystal lies 15 meV per atom above another structure of this formula, one from our own calculations in space group P4/n."], "on_the_method": {"known_error": "In our only tests with gaps over 1 eV in r²SCAN, on three oxides and TiCoSb, whose gaps reach 2.2 eV, it fell short of all 14 measured coefficients, typically by a third."}}, "run_times": {"this_property": ["r²SCAN single point, 2 runs (7 atoms): 4 s (120 k-points) and 8 s (480 k-points) on 4 vCPUs (AMD EPYC).", "r²SCAN single point with band energies, 2 runs (7 atoms, 120 k-points): 5 s (bands at 18 k-points) and 7 s (bands at 165 k-points) on 4 vCPUs (AMD EPYC).", "r²SCAN+SOC single point with band energies, 5 runs (7 atoms, 120 k-points): from 7 s (bands at 25 k-points) to 12 s (bands at 146 k-points) on 16 vCPUs (AMD EPYC), summing to 49 s.", "Gaussian-process model of a hybrid's correction to the bands, 3 runs: 1 to 2 s each on 4 vCPUs (AMD EPYC), summing to 5 s.", "HSE06+SOC single point with band energies, 2 runs (7 atoms, 72 k-points, light settings): 36 s (bands at 20 k-points) and 50 s (bands at 28 k-points) on 16 vCPUs (AMD EPYC).", "BoltzTraP2, band interpolation and Boltzmann transport (7 atoms, 5 bands, 392 irreducible k-points): 6 s on 4 vCPUs (AMD EPYC).", "BoltzTraP2, band interpolation and search for valleys (7 atoms, 5 bands, 392 irreducible k-points): 3 s on 4 vCPUs (AMD EPYC).", "Together these used 39 vCPU-minutes."]}}